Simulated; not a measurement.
{"formula": "K4Ti4OI12", "space_group": "Cm", "property": "magnetic ground state among collinear orders", "method": {"name": "r²SCAN+U+rVV10 (U = 1.4 eV on Ti)", "program": "dft", "known_error": "On oxides and halides with a U in our tests, it told rightly whether a magnet has a net moment or is an antiferromagnet in 158 of 184, missed measured ordered moments by 0.3 μB on average, and gave an order to 10 of 11 that really have none. Its competing phases and elements may have used any of our builds. Put on one zero, their energies agreed within 0.13 meV per atom in nine of ten, but about one magnetic run in fifty ended in another state."}, "notes": ["The moments are spins alone, and a site's is that within a sphere whose radius is about 0.4 of its atom's shortest bond.", "A label such as Ti3 counts that element's sites, in the structure's order.", "The values with spin–orbit coupling rest on a further run, with no atom moved and the spins started along c. All the others leave it out.", "In our tests on five chlorides and bromides, the gap in r²SCAN with a U was up to 1.5 eV too narrow.", "A U can give moments to a compound with one d electron that really has none, as it does the metal SrVO₃, and VO₂, whose ions really pair.", "With a U, an order of the d orbitals can distort a crystal far more than it really does."], "caution": "Some of these results are doubtful; see the notes after them.", "values": {"magnetic_order": "antiferromagnetic", "kind_of_order_is_decided_in_this_method": true, "net_moment_μB_per_formula_unit": 0.0, "site_moments_μB": {"Ti3": [1.02, -1.02], "Ti2": [0.93, -0.93], "Ti4": [0.9, -0.9], "Ti1": [1.07, -1.07]}, "with_spin_orbit": {"sizes_of_spin_moments_μB": {"Ti": {"from": 0.9, "to": 1.07}}}, "without_it_on_the_same_k_points": {"sizes_of_spin_moments_μB": {"Ti": {"from": 0.9, "to": 1.07}}}, "list_of_orders": [{"order": "the ground state's order (spins opposed in all of the Ti1–Ti3 pairs at 2.96 Å, none of the Ti3–Ti4 pairs at 2.96 Å, all of the Ti1–Ti4 pairs at 4.09 Å, all of the Ti2–Ti3 pairs at 4.28 Å, half at 7.72 Å and half of the Ti1–Ti4 pairs at 7.83 Å)", "energy_meV_per_magnetic_atom": -7.0}, {"order": "spins opposed in all of the Ti1–Ti3 pairs at 2.96 Å, none of the Ti3–Ti4 pairs at 2.96 Å, all of the Ti1–Ti4 pairs at 4.09 Å, all of the Ti2–Ti3 pairs at 4.28 Å, none at 7.72 Å and none of the Ti1–Ti4 pairs at 7.83 Å", "energy_meV_per_magnetic_atom": -6.4}, {"order": "spins opposed in all of the Ti1–Ti3 pairs at 2.96 Å, none of the Ti3–Ti4 pairs at 2.96 Å, all of the Ti1–Ti4 pairs at 4.09 Å, all of the Ti2–Ti3 pairs at 4.28 Å, all at 7.72 Å and none of the Ti1–Ti4 pairs at 7.83 Å", "energy_meV_per_magnetic_atom": -6.4}, {"order": "parallel spins", "energy_meV_per_magnetic_atom": 0}]}, "structure": {"cell": {"a": 19.452, "b": 7.971, "c": 13.704, "beta": 134.72}, "sites": [["K", "2a", 0, 0, 0], ["K", "2a", 0.1644, 0, 0.5299], ["K", "2a", 0.3987, 0, 0.1646], ["K", "2a", 0.7651, 0, 0.3589], ["Ti", "2a", 0.4311, 0, 0.5854], ["Ti", "2a", 0.5523, 0, 0.878], ["Ti", "2a", 0.6174, 0, 0.6514], ["Ti", "2a", 0.7307, 0, 0.9394], ["O", "2a", 0.5868, 0, 0.7681], ["I", "2a", 0.225, 0, 0.3445], ["I", "2a", 0.5209, 0, 0.0554], ["I", "2a", 0.6438, 0, 0.4691], ["I", "2a", 0.9362, 0, 0.1825], ["I", "4b", 0.2002, 0.2518, 0.0568], ["I", "4b", 0.2632, 0.2523, 0.825], ["I", "4b", 0.4068, 0.25, 0.7062], ["I", "4b", 0.4661, 0.2465, 0.4727]], "relaxed_in": "r²SCAN+U+rVV10 (U = 1.4 eV on Ti)", "starting_structure": "a calculated one from the Materials Project"}, "ground_state": {"method": "r²SCAN+U+rVV10", "program": "dft", "energy_above_hull_meV_per_atom": 32}, "notes_on_the_results": {"notes": ["By their coarse meshes of k-points, the list's energies can be several meV off.", "The crystal's relaxation began in space group I4/m with 21 atoms in the primitive cell, and didn't keep that symmetry.", "Spins are parallel out to 2.89 Å, and opposed in all of the Ti2–Ti4 pairs at 2.94 Å and in all of the Ti1–Ti3 pairs at 3.06 Å. The pairs that O bridges at over 140° are Ti–O–Ti at 4.10 Å (178°) and 4.21 Å (179°), all opposed.", "This is the lowest state found from 35 collinear starts. The list's distances and energies, per Ti, are from rougher runs with fewer k-points, on the structure relaxed from parallel spins. With the two compared states relaxed and with the full k-points, this state lies 23 meV per Ti below parallel spins. The list leaves out further states, from −6.3 up.", "This order ends lower than in the list, after a relaxation that shifts atoms by up to 0.11 Å.", "The electrons with a U may settle in several states, and this is the lowest that a search found in this cell. The orbitals with a U have less symmetry than the starting structure, and the atoms were free to follow. A run that starts from free atoms' orbitals, with high parallel spins, ends instead in another insulating state. That lies 23 meV per atom above the lowest state that a search of the orbitals finds, with both on a starting guess that a learned potential had relaxed and DFT hadn't."]}}